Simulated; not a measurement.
{"formula": "La3Se4", "space_group": "I-43d", "property": "relaxed structure and ground state", "method": {"name": "r²SCAN+D4", "program": "dft", "in_general": "The crystal is relaxed with density functional theory in a plane-wave PAW code, using r²SCAN+D4, with spin. That is r²SCAN, a meta-GGA functional, with the D4 correction for dispersion forces. DFT starts from a learned potential's guess (PET-MAD or PET-OMat) where that lies near the starting structure, and from the starting structure too where the guess goes far. A few collinear magnetic orders are tried wherever a moment survives, and the relaxation keeps the starting symmetry unless such an order lowers it. All this is at 0 K, for perfectly ordered crystals, without zero-point energy, spin–orbit coupling or a Hubbard U. D4 adds an attraction between pairs of atoms, whose strength goes by their elements, their numbers of neighbours and their estimated charges, and a term for triples. For many elements the pairs' strength can change abruptly with the number of neighbours, which put steps of up to 40 meV per atom in the energies of their measured crystals as we scaled the cells. Such steps turned up with Be, Na, Mg, K, Ca, Cr, Mn, Fe, Co, Ni, Rb, Sr, Tc, Ru, Pd, In, Sn, Cs, Ba, Eu, Re, Os, Tl and Pb, though seldom with some of them. Smaller ones, of up to about 7 meV per atom, also turned up with some of the other elements, most often Mo and W."}, "structure": {"cell": {"a": 9.071}, "sites": [["La", "12a", 0.375, 0, 0.25], ["Se", "16c", 0.0749, 0.0749, 0.0749]], "relaxed_in": "r²SCAN+D4", "starting_structure": "a measured one from the Crystallography Open Database", "before_relaxation": {"space_group": "I-43d", "cell": {"a": 9.06}, "sites": [["La", "12a", 0.375, 0, 0.25], ["Se", "16c", 0.075, 0.075, 0.075]]}}, "values": {"volume_Å3_per_atom": 26.66, "density_g_per_cm3": 6.52, "formation_energy_eV_per_atom": -2.324, "band_gap_eV": 0.0, "magnetic_order": "none"}, "measured": ["Measured at an unlisted temperature: a = 9.060 Å (Solid Compound of Transition Elements, Int. Conference Stuttgart 1979, page 114, 1973; COD 1537932). The relaxed volume is 0.4% larger. In the measured cell, the relaxed fractional coordinates put every atom within 0.01 Å of its measured place."], "notes_on_the_results": {"notes": ["Relaxed La₃Se₄: space group I-43d, 14 atoms in the primitive cell, 26.66 Å³ per atom, 6.52 g/cm³", "Neighbours: La has 8 Se (4 at 3.06 and 4 at 3.22 Å). Se has 6 La (3 at 3.06 and 3 at 3.22 Å).", "Formation energy: −2.324 eV per atom, from double hcp La (space group P6_3/mmc) and trigonal Se (space group P3_121).", "Magnetism: no moments. No lower state came from starting with parallel or opposed spins.", "Band gap (r²SCAN+D4): none, so it is a metal. The density of states at the Fermi level, averaged over about 0.1 eV, is 0.95 per eV per atom."]}, "run_times": {"this_calculation": ["r²SCAN+D4 single point, 9 runs (14 atoms): from 12 s (108 k-points, light settings) to 41 s (5×5×5 k-mesh, spin-polarised, light settings) on 4 vCPUs, summing to 3.7 min.", "r²SCAN+D4 single point, 3 runs (spin-polarised, light settings): from 13 s (14 atoms, 5×5×5 k-mesh) to 64 s (28 atoms, 54 k-points) on 16 vCPUs, summing to 2.1 min.", "r²SCAN+D4 relaxation (14 atoms, 5×5×5 k-mesh, 5 steps): 15 s on 16 vCPUs (AMD EPYC).", "r²SCAN+D4 single point with band energies (14 atoms, 5×5×5 k-mesh, bands at 39 k-points): 32 s on 16 vCPUs (Intel Xeon).", "Together these used 60 vCPU-minutes."]}}